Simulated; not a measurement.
{"formula": "Y3HfRu4", "space_group": "P4/mmm", "property": "optical response and colour of a metal", "method": {"name": "r²SCAN", "program": "dft", "known_error": "In our tests on 21 metals, its reflectance near 633 nm missed the measured one by 4 percentage points in the median, but by 19 to 28 in copper, TiN and AuAl₂, and in an earlier test by 38 in VN."}, "notes": ["The spectrum is that of independent particles, without local fields or spin–orbit coupling. The free electrons' damping isn't calculated, but taken as 0.1 eV. The transitions between bands are smeared by 0.1 eV, and their lifetimes, which would smooth peaks and dips, are left out.", "A reflectance is a flat surface's at normal incidence, and the colour is that of its mirror reflection in daylight. They and ε are means over polarisations. The film is free-standing and has that mean ε, and the sunlight is AM1.5G. The sphere is far smaller than the wavelength, and a value for a range is a mean over photon energy. The dip is the lowest clear local minimum from 390 to 750 nm, and its place is only rough.", "The lowest plasmon is taken as the first energy at which ε₁ rises through zero with an ε₂ under 2, or under 5 if that zero is sharp. The strongest peak of energy loss can lie far higher. Over 8 eV ε₁ often grazes zero, so the plasmon can be many eV wide, and another zero could have counted. Its energy hasn't been tested against measurement."], "values": {"unscreened_plasma_energy_of_free_electrons_eV": 5.9, "least_unscreened_plasma_energy_over_polarisations_eV": 5.18, "polarisation_of_plasmon_and_onset": "across c", "lowest_plasmon_eV": 11.75, "interband_onset_eV": null, "reflectance_percent": {"450 nm": 37, "550 nm": 44, "633 nm": 49, "650 nm": 50}, "permittivity_at_633_nm": {"ε1": -0.75, "ε2": 14}, "dip_in_reflectance": {"wavelength_nm": 440, "reflectance_percent": 36}, "interband_ε2": {"0.5 eV": 43, "0.75 eV": 16, "1 eV": 7.3, "1.25 eV": 9.7, "1.5 eV": 15, "2 eV": 14, "3 eV": 11, "5 eV": 11}, "plasmonic_quality_−ε1/ε2_at_633_nm": 0.05, "colour_CIELAB": {"L*": 72, "a*": 2, "b*": 8, "C*": 9}, "sunlight_absorbed_by_an_opaque_piece_percent": 43, "daylight_through_a_10_nm_film_percent": 35, "width_of_hyperbolic_range_eV": 0.0, "absorption_of_a_small_sphere_in_water_um2_per_um3": {"400 to 700 nm": 17, "700 to 1350 nm": 8.1}, "mean_interband_ε2_from_800_to_2500_nm": 15}, "structure": {"cell": {"a": 3.332, "c": 13.523}, "sites": [["Y", "1a", 0, 0, 0], ["Y", "2g", 0, 0, 0.2534], ["Hf", "1b", 0, 0, 0.5], ["Ru", "2h", 0.5, 0.5, 0.1281], ["Ru", "2h", 0.5, 0.5, 0.3875]], "relaxed_in": "r²SCAN", "starting_structure": "a calculated one from the Alexandria database"}, "ground_state": {"method": "r²SCAN", "program": "dft", "energy_above_hull_meV_per_atom": 29, "magnetic_order": "none"}, "notes_on_the_results": {"notes": ["The free electrons' plasma energy is 5.90 eV (6.2 across c and 5.2 along c). The plasmon is given for light polarised across c, where the crystal conducts best. That polarisation's ε₁ first rises through zero at 1.83 eV, but with an ε₂ of 14 that is too damped to count as a plasmon. The lowest zero that is sharp, or has little loss, is the plasmon at 11.75 eV.", "Up to 8 eV, the mean ε₂ of the transitions between bands has local peaks of 16 at 1.6 eV and 20 at 4.2 eV. For light polarised across c, the ε₂ of the transitions between bands is already over 1 at 0.3 eV, the lowest energy that is looked at, so no onset is given. A clear window, in which it stays under 1 just above the plasmon, is looked for only where the plasmon lies under 5 eV.", "At 633 nm, by axis, ε is 0.47 + 14i across c and −3.2 + 15i along c. Depending on the polarisation, it reflects 47% across c and 53% along c, a contrast of 6 points.", "Between 0.5 and 5 eV, a small sphere of it in water absorbs with its most prominent peak at 2.42 eV, where its cross-section for each volume is 19 μm² per μm³ and ε is 1.5 + 9.5i for the polarisation that absorbs most. By 5 eV that cross-section has risen further, to 47. The sphere's plasmon needs ε₁ near −3.5 and a small ε₂.", "From 1.84 eV to 2.28 eV, ε₁ is negative for one polarisation and positive for another, and that is the widest of several such stretches. But to count as hyperbolic it has to be larger in size than ε₂ in both, and no such range is 0.05 eV wide. Within that stretch it comes nearest at 2.19 eV, where ε is 1.2 + 13i across c and −1.1 + 11i along c."]}, "run_times": {"this_property": ["r²SCAN single point with independent-particle optics (8 atoms, 392 k-points, 148 bands, k·p interpolation between the k-points): 1.8 min on 4 vCPUs (AMD EPYC)."]}}